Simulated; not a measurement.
{"step": "Al(Me-amd)(CH3)2* → Al(CH3)2* + Me-amd*", "abbreviations": {"Me-amd": "N,N'-dimethylacetamidinate, C4H9N2"}, "face": "Ni₂Al₃(10-11)", "about": "Part of a network of reactions for the thermal atomic layer deposition of Ni2Al3 on itself. The slab was cut from the crystal at rev-vdW-DF2's lattice (a = 4.023, c = 4.895 Å), and is 8.5 Å thick, with its lowest 56% of atoms held and Al outermost. In rev-vdW-DF2 it had the lowest surface energy of 27 endings of 9 low-index faces that aren't polar, each in its smallest cell, at chemical potentials midway between those of the film's equilibria with its two neighbouring solids. In rev-vdW-DF2's tests of this slab with Cl, CO and an adatom, a finer k-mesh than the energies' moved an energy of adsorption by up to 0.01 eV (0.9%), a wider cell (where the site was the same) by 0.01 eV (0.9%), and more held layers by 0.04 eV (2.9%), where the percentages are of those energies' mean size.", "method": "Plane-wave PAW DFT in our DFT code. rev-vdW-DF2 made the structures and vibrations, from starts that learned potentials proposed, and r²SCAN+rVV10, optB88-vdW and RPBE are single points on those structures. optB88-vdW is close kin to rev-vdW-DF2, so their agreement shows little, and RPBE has no dispersion, so it binds large fragments too weakly. A star marks what is adsorbed. Each fragment is alone in its cell on a clean face, where a film that grows is crowded and rough. Energies are electronic, with no zero-point energy unless they say so. The slab is Al60Ni30, with its lowest 50 atoms held, in a cell of 1.21 nm² by 27.5 Å, with a dipole correction. Its k-mesh is 2×2 shifted for structures and 3×3 for energies, which are extrapolated from a Gaussian smearing of 0.2 eV. Each energy had a search for lower electronic states. rev-vdW-DF2's also tested for a magnet, and the other methods have spin only where it found one. Wavenumbers are with the slab held still, so by the reduced mass the stretch of a bond to one of its atoms is too low, by up to about half where that atom is much the lighter. Reactants and products are each at their lowest found, and apart, from runs that aren't among those timed here. Free molecules and solids were relaxed in rev-vdW-DF2 too, in cells and meshes of their own, and each method has one cutoff for them and the slab. Atoms count as bonded within 1.22 times the sum of their covalent radii plus 0.1 Å, and hollows of different stacking aren't told apart.", "search": "The learned potential PET-MAD began 32 scans, and refined the lowest, which it also tried at 24 other places. Another learned potential climbed from 32 copies of the lowest tops. DFT tried 2 of the lowest paths, and a lower one may exist. Moves between sites and conformers are taken to be faster than the step. One calculator jumped between all these structures, which is the likely cause of any warning on its trajectory's energy.", "known_errors": ["Against 15 barriers of small molecules on Ru, Rh, Ir and NiAl, derived from measurements (three are those of functionals that match molecular beams, one of them RPBE), the mean absolute error was 0.41 eV (46% of the mean size) in rev-vdW-DF2, 0.50 (55%) in r²SCAN+rVV10, 0.35 (39%) in optB88-vdW and 0.16 (18%) in RPBE. On average rev-vdW-DF2 put the 7 from the gas 0.56 eV (77%) too low, the 5 splittings on the surface 0.29 eV (31%) too low and the 3 recombinations 0.28 eV (22%) too high. In rev-vdW-DF2, 29 differences between them of over 0.2 eV (0.87 on average) were 58% off, and 86% had the right sign. So rev-vdW-DF2 missed our pass mark (0.2 eV and 25%, with differences under 50% off and 85% right in sign). RPBE met it. Trends between faces are barely tested. No measured case had a halogen, a precursor or a large ligand, or was on Mo or a silicide.", "In all 26 whole reactions that were checked against tabulated enthalpies (of metal halides, carbonyls and RuO₄), all four methods put the way from the gaseous precursor to the film too far uphill, by a mean 1.6 to 1.9 eV a molecule (47% to 57% of the mean size). Their spread doesn't show this error, and how it's shared among the steps is unknown.", "A random 162 steps were searched again on PET-MAD alone, about three times as hard and from another seed. In rev-vdW-DF2 its top was over 0.1 eV lower (about 14% of a typical barrier) in 24, and that much higher in 11. Only 10 of the lower ones were converged saddles that lead to the products, and those were at most 0.5 eV lower.", "As a test of the program alone, VASP made r²SCAN+rVV10 single points on the same structures for 1099 steps of smaller fragments without spin. Its barriers differed from our DFT code's by a mean 0.004 eV (0.6% of their mean size), and by at most 0.03."], "outcome": "The top is a saddle that was converged on DFT's forces, with a negative curvature along its mode. DFT relaxations from its two sides gave the structures before and after it. Those could stop at 0.05 eV/Å, so either may be a shelf and no true minimum.", "top_above_the_reactants_eV": {"rev-vdW-DF2": 0.53, "r²SCAN+rVV10": 0.58, "optB88-vdW": 0.62, "RPBE": 0.29, "range": "0.33 eV, 65% of their mean size (0.09 eV without RPBE)"}, "top_above_the_free_molecule_eV": {"rev-vdW-DF2": -1.73, "r²SCAN+rVV10": -1.83, "optB88-vdW": -1.8, "RPBE": -0.22, "range": "1.61 eV, 115% of their mean size (0.10 eV without RPBE)", "signs": "agree"}, "reaction_energy_eV": {"rev-vdW-DF2": -0.04, "r²SCAN+rVV10": -0.14, "optB88-vdW": 0.09, "RPBE": -0.57, "range": "0.66 eV, 314% of their mean size (0.23 eV without RPBE)", "signs": "differ"}, "rates": {"about": "By transition-state theory, at kT/h over the highest in free energy of the top and the two sides, with no tunnelling, diffusion or count of equivalent paths. Where two fragments meet, a constant is per site, and is to be multiplied by both coverages. The adsorbate's atoms vibrate harmonically on a rigid slab, with imaginary modes and those under 50 cm⁻¹ raised to that, which understates the entropy of what is loosely bound.", "°C": [200, 300, 400], "forward": {"rev-vdW-DF2_zero_point_change_to_the_top_eV": 0.01, "rev-vdW-DF2_prefactor_over_the_top_at_300_°C_per_s": "3.6e+13", "log10_rate_constant_per_s": {"rev-vdW-DF2": [7.7, 8.8, 9.5], "r²SCAN+rVV10": [7.2, 8.4, 9.2], "optB88-vdW": [6.8, 8.0, 8.9], "RPBE": [10.3, 10.9, 11.3], "range": [3.5, 2.9, 2.4], "range_without_RPBE": [0.9, 0.8, 0.6]}}, "backward": {"rev-vdW-DF2_zero_point_change_to_the_top_eV": 0.0, "rev-vdW-DF2_prefactor_over_the_top_at_300_°C_per_s": "6.8e+11", "log10_rate_constant_per_s": {"rev-vdW-DF2": [5.7, 6.8, 7.5], "r²SCAN+rVV10": [4.1, 5.5, 6.4], "optB88-vdW": [6.2, 7.2, 7.9], "RPBE": [2.7, 4.3, 5.4], "range": [3.5, 2.9, 2.5], "range_without_RPBE": [2.1, 1.7, 1.5]}}, "from_the_gas": {"about": "Of an ideal gas that is trapped at every collision, and then either leaves or takes this step, on 15 sites a nm².", "collisions_per_site_and_s_at_10_Pa": [6800.0, 6200.0, 5700.0], "log10_chance_per_collision": {"rev-vdW-DF2": [0.0, 0.0, 0.0], "r²SCAN+rVV10": [0.0, 0.0, 0.0], "optB88-vdW": [0.0, 0.0, 0.0], "RPBE": [-6.2, -6.4, -6.5], "range": [6.2, 6.4, 6.5], "range_without_RPBE": [0.0, 0.0, 0.0]}}}, "in_rev-vdW-DF2": {"apart": {"Al(Me-amd)(CH3)2*": "N to 1 Al (×2); C to 1 Al", "Al(CH3)2*": "Al to 4 Al; C to 1 Al", "Me-amd*": "N to 1 Al (×2)"}, "along_the_path": {"before": {"eV_against_the_top_on_the_structures_mesh": 0.0, "parting_Al1–N20_Å": 2.18, "bonded": "Al to 3 Al; N to 1 Al (×2)"}, "top": {"eV_against_the_top_on_the_structures_mesh": 0.0, "parting_Al1–N20_Å": 2.34, "bonded": "Al to 4 Al; N to 1 Al (×2)"}, "after": {"eV_against_the_top_on_the_structures_mesh": -0.19, "parting_Al1–N20_Å": 3.54, "bonded": "Al to 1 Al; N to 1 Al (×2)"}}, "at_the_top": {"bonds_to_the_slab_Å": {"Al1–Al(s)": [2.86, 2.87, 2.9, 3.11], "N14–Al(s)": [2.0], "N20–Al(s)": [2.0]}, "own_bonds_Å": {"Al1–C2": 2.01, "Al1–C6": 2.0, "C10–N14": 1.47, "N14–C15": 1.32, "C15–C16": 1.51, "Al1–N20": 2.34, "C15–N20": 1.38, "N20–C21": 1.48}, "bader_charge_e": -0.91, "bader_charges_e": {"Al1": 1.63, "C2": -0.69, "C6": -0.68, "C10": 0.3, "N14": -1.34, "C15": 0.98, "C16": 0.02, "N20": -1.44, "C21": 0.29}, "work_function_eV": {"clean": 3.87, "with_it": 3.21}, "largest_move_of_a_slab_atom_Å": 0.41, "wavenumbers_cm-1": "31i 58 64 87 95 105 122 133 141 150 159 173 182 201 207 209 224 235 266 321 377 438 527 528 564 565 592 621 626 647 691 803 949 992 1013 1076 1084 1093 1102 1137 1151 1160 1298 1348 1377 1387 1390 1396 1399 1405 1413 1420 1430 1439 1446 1458 1506 2878 2900 2905 2923 2943 2974 2975 2976 2985 2991 2997 3004 3012 3018 3068", "structure_Å": "Al1 0.00 0.00 2.24; C2 -1.46 0.97 3.21; H3 -2.49 0.74 2.90; H4 -1.37 0.76 4.29; H5 -1.33 2.06 3.08; C6 1.55 -0.37 3.44; H7 2.34 -1.02 3.03; H8 2.02 0.60 3.66; H9 1.22 -0.80 4.40; C10 -4.55 -1.92 2.96; H11 -4.53 -0.98 3.53; H12 -5.41 -1.87 2.27; H13 -4.71 -2.76 3.64; N14 -3.32 -2.08 2.16; C15 -2.18 -2.12 2.82; C16 -2.16 -2.15 4.32; H17 -1.17 -1.91 4.72; H18 -2.88 -1.42 4.73; H19 -2.46 -3.15 4.70; N20 -0.98 -2.13 2.14; C21 0.02 -3.07 2.70; H22 0.23 -2.90 3.76; H23 0.96 -2.96 2.15; H24 -0.34 -4.12 2.58; Al(s) -1.45 0.83 -0.08; Al(s) 1.77 -1.10 -0.07; Al(s) 1.19 1.59 0.17; Al(s) -0.82 -1.84 0.17; Al(s) -3.60 -2.50 0.22"}}, "notes": ["No barrier was sought between the gas and its adsorbed state."], "run_times": ["a search for a fragment's poses with the learned potential PET-MAD (114 atoms): 1,135 s on 16 vCPUs (Intel Xeon).", "a search for a step's saddles with the learned potential PET-MAD (114 atoms): 2,232 s on 16 vCPUs (AMD EPYC).", "rev-vdW-DF2 search for a saddle and its ends in our DFT code, with the learned potential PET-MAD choosing the steps (114 atoms): 548 s on 16 vCPUs (AMD EPYC).", "rev-vdW-DF2 relaxation of a slab in our DFT code (90 atoms): 31 s on 16 vCPUs (AMD EPYC).", "rev-vdW-DF2 single point on a slab in our DFT code, with a search for lower electronic states, 3 runs (90 to 114 atoms): 22 to 587 s each on 16 vCPUs (AMD EPYC, Intel Xeon).", "r²SCAN+rVV10 single point on a slab in our DFT code, with a search for lower electronic states, 2 runs (90 to 114 atoms): 163 to 209 s each on 16 vCPUs (AMD EPYC, Intel Xeon).", "optB88-vdW single point on a slab in our DFT code, with a search for lower electronic states, 2 runs (90 to 114 atoms): 74 to 123 s each on 16 vCPUs (Intel Xeon).", "RPBE single point on a slab in our DFT code, with a search for lower electronic states, 2 runs (90 to 114 atoms): 47 to 205 s each on 16 vCPUs (AMD EPYC, Intel Xeon).", "searches for saddles and their ends with a learned potential, and not DFT (114 atoms): 31 s on one shared H100.", "rev-vdW-DF2 force constants of an adsorbate by finite differences in our DFT code, 4 runs (114 atoms): 595 to 1,071 s each on 16 vCPUs (AMD EPYC, Intel Xeon)."]}